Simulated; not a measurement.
{"formula": "CaAu10Bi", "space_group": "Pmmm", "property": "electric field gradients and quadrupole couplings", "method": {"name": "r²SCAN", "program": "dft", "known_error": "These runs use's own PAW data, which differ from the ground state's."}, "notes": ["Spin–orbit coupling is left out, which can move the gradients at and beside Au and Bi. In our tests it moved some heavy elements' by next to nothing, and Bi's in Bi₂Se₃ by over half."], "caution": "Some of these results are doubtful; see the notes after them.", "structure": {"cell": {"a": 4.611, "b": 5.597, "c": 9.641}, "sites": [["Ca", "1a", 0, 0, 0], ["Au", "1d", 0.5, 0, 0.5], ["Au", "1f", 0.5, 0.5, 0], ["Au", "2q", 0, 0, 0.3339], ["Au", "2r", 0, 0.5, 0.1675], ["Au", "4v", 0.5, 0.2468, 0.2455], ["Bi", "1g", 0, 0.5, 0.5]], "relaxed_in": "r²SCAN", "starting_structure": "a calculated one from the Alexandria database"}, "values": {"sites": {"Ca": {"Vzz_1e21_V_per_m2": 2.36, "asymmetry": 0.05, "isotope": "43Ca", "quadrupole_coupling_size_MHz": 2.33, "highest_NQR_line_MHz": 0.5}, "Au1": {"Vzz_1e21_V_per_m2": -18.5, "asymmetry": 0.8, "isotope": "197Au", "quadrupole_coupling_size_MHz": 244, "highest_NQR_line_MHz": 135}, "Au2": {"Vzz_1e21_V_per_m2": 25.7, "asymmetry": 0.99, "isotope": "197Au", "quadrupole_coupling_size_MHz": 340, "highest_NQR_line_MHz": 196}, "Au3": {"Vzz_1e21_V_per_m2": -22.7, "asymmetry": 0.29, "isotope": "197Au", "quadrupole_coupling_size_MHz": 300, "highest_NQR_line_MHz": 152}, "Au4": {"Vzz_1e21_V_per_m2": -23.4, "asymmetry": 0.27, "isotope": "197Au", "quadrupole_coupling_size_MHz": 309, "highest_NQR_line_MHz": 157}, "Au5": {"Vzz_1e21_V_per_m2": -22.4, "asymmetry": 0.9, "isotope": "197Au", "quadrupole_coupling_size_MHz": 296, "highest_NQR_line_MHz": 167}, "Bi": {"Vzz_1e21_V_per_m2": -19.4, "asymmetry": 0.28, "Vzz_axis": "along a", "isotope": "209Bi", "quadrupole_coupling_size_MHz": 198, "highest_NQR_line_MHz": 32.8}}}, "ground_state": {"method": "r²SCAN", "program": "dft", "energy_above_hull_meV_per_atom": 47, "magnetic_order": "none"}, "notes_on_the_results": {"notes": ["The gradients are for atoms at rest. Vzz is the tensor's principal value of largest size. A coupling is the size of eQVzz/h, for the isotope's tabulated quadrupole moment Q (Stone, IAEA, INDC(NDS)-0833, 2021, and for Bi arXiv:2503.19488). A site's number counts its element's sites in the structure's order.", "At Bi, a coarser mesh of k-points changes the gradient by 9%.", "By Löwdin's projections in the DFT code, Bi's p orbital along the axis of Vzz holds 1.14 electrons, and the two across it 1.07 each on average. These counts move charge from anions to cations, so they compare only between sites with like neighbours, and to about 0.03 electron. In our tests an imbalance of under 0.2 electron followed the gradient poorly.", "The gradient at Au1, Au2, Au3, Au4 and Au5 is less sure than the known error says. Those of linear gold(I) were 11 to 38% too small, and those of square-planar gold(III) up to 1.9 mm/s off, most of all where the measured one is near zero.", "At Ca, Au1, Au2, Au3, Au4 and Au5, a coarser mesh of k-points may change the gradient by up to a quarter, or by 0.04 × 10²¹ V/m² where it is small.", "Where the asymmetry is near 1, Vzz's sign and axis say little."]}, "run_times": {"this_property": ["r²SCAN single point with electric field gradients (12 atoms, 770 k-points): 2.4 min on 4 vCPUs (Intel Xeon).", "r²SCAN single point with electric field gradients on a coarser k-mesh as a check (12 atoms, 378 k-points): 40 s on 4 vCPUs (Intel Xeon).", "r²SCAN single point (12 atoms, 378 k-points): 19 s on 16 vCPUs (AMD EPYC).", "Together these used 17 vCPU-minutes."]}}